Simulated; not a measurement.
{"formula": "CaZr3N4", "space_group": "P6_3/mmc", "property": "band gap", "method": {"name": "HSE06, without phonons or spin–orbit coupling", "program": "dft", "known_error": "In our tests HSE06 closed several narrow gaps, of up to 0.3 eV, and an optical one of 0.75 eV. A zero can also be false where the real crystal has a lower symmetry."}, "notes": ["The calculation keeps the crystal's symmetry, so it could miss a gap that needs orbitals or charges to order, or atoms to pair."], "values": {"band_gap_eV": 0.0}, "structure": {"cell": {"a": 3.266, "c": 21.873}, "sites": [["Ca", "2c", "1/3", "2/3", 0.25], ["Zr", "2a", 0, 0, 0], ["Zr", "4f", "1/3", "2/3", 0.6219], ["N", "4e", 0, 0, 0.176], ["N", "4f", "1/3", "2/3", 0.061]], "relaxed_in": "r²SCAN", "starting_structure": "a calculated one from the Alexandria database"}, "ground_state": {"method": "r²SCAN", "program": "dft", "energy_above_hull_meV_per_atom": 19, "band_gap_eV": 0.0, "magnetic_order": "none"}, "run_times": {"this_property": ["HSE06 single point with band energies (16 atoms, 128 k-points, bands at 6 k-points): 53 s on 16 vCPUs (AMD EPYC)."]}}